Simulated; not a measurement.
{"formula": "K3Bi", "space_group": "P6_3/mmc", "property": "Bader charges", "method": {"name": "r²SCAN+rVV10, with Bader's analysis of the density", "program": "our DFT code", "known_error": "In our tests on over 100 crystals, our DFT code's and VASP's mean charges of an element differed by 0.01 e in the median, and by about 0.3 e at most, in perchlorates, where our DFT code's match a calculation with all the electrons."}, "notes": ["A Bader charge is not an oxidation state: in a salt it's usually smaller, and in an alloy it also counts how the atoms share the space.", "Our own script averages the atoms' charges, and gives any maximum of the density on a bond between two like atoms of a non-metal or metalloid to those atoms.", "The values leave out spin–orbit coupling.", "The remaining notes are on the crystal's structure and ground state.", "The ground state's two gaps alone don't show whether spin–orbit coupling has inverted the bands.", "Without spin–orbit coupling, the gap in r²SCAN+rVV10 of a compound of Pb, Bi or Po can be far wider than the real one, as it is in PbTe and Bi₂Te₃.", "With spin–orbit coupling a gap in r²SCAN+rVV10 is usually too narrow, unless the bands are inverted, so it needn't be nearer the real one than the gap without."], "values": {"mean_charges_e": {"K": 0.69, "Bi": -2.08}, "mean_basin_volumes_Å3": {"K": 28.5, "Bi": 88.9}}, "structure": {"cell": {"a": 6.127, "c": 10.858}, "sites": [["K", "2b", 0, 0, 0.25], ["K", "4f", "1/3", "2/3", 0.5827], ["Bi", "2c", "1/3", "2/3", 0.25]], "relaxed_in": "r²SCAN+rVV10", "starting_structure": "a measured one from the Crystallography Open Database"}, "ground_state": {"method": "r²SCAN+rVV10", "program": "our DFT code", "energy_above_hull_meV_per_atom": 0, "magnetic_order": "none"}, "run_times": {"this_property": ["Our DFT code, r²SCAN+rVV10 single point with Bader charges (8 atoms, 144 k-points): 14 s on 4 vCPUs (AMD EPYC)."]}}